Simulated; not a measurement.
{"formula": "Mn3Co", "space_group": "Immm", "property": "surface energy and work function", "of": {"face": "(1 1 2)", "termination": "Mn3Co, with Mn3Co at 2.11 Å beneath it as cut"}, "method": {"name": "r²SCAN on a slab", "program": "dft", "known_error": "In our r²SCAN tests on four faces of Fe and Ni, work functions were 0.25 to 1.0 eV too low, and Fe's mean surface energy matched measurement; other magnets' are untested."}, "notes": ["The slab was started in the crystal's magnetic order, and no other was tried at the face.", "The surface stress is rough: in our test on one face of a metal, it went from 0.8 to 1.9 N/m with the mesh and the thickness.", "The moments are sizes, for each element's outermost atoms, however deep those lie. Each is within a sphere whose radius is about 0.4 of its atom's shortest bond, so a change in that bond at the face changes the value by that alone.", "The cut breaks 24.5 Mn–Co (2.53 to 2.91 Å) and 24.5 Mn–Mn (2.57 to 2.87 Å) bonds per nm², for the two new faces together.", "The slab is bare and stoichiometric. A learned potential (PET-OMat) chose its cut and starting positions, from which r²SCAN relaxed it. A reconstruction may have been missed, and no other thickness was tried.", "The remaining notes are on the crystal's structure and ground state.", "r²SCAN puts the magnetic metals Cr, Fe and Co too low in energy beside many of their compounds, so one that has been made can seem unstable, most of all where that element is among its competing phases.", "r²SCAN can give a metal moments that are too large, or that the real one lacks, and can choose the wrong order.", "r²SCAN's large moments on Mn made several metals' volumes over 5% too large in our tests."], "values": {"surface_energy_J_per_m2": 1.98, "work_function_eV": 4.61, "tensile_surface_stress_averaged_over_directions_N_per_m": 1.0, "outer_atoms_move_out_from_slab_middle_A": {"Mn": 0.02, "Co": -0.13}, "moment_within_spheres_of_topmost_atoms_μB": {"Mn": 3.75, "Co": 1.72}, "their_moment_within_spheres_in_the_crystal_μB": {"Mn": 3.48, "Co": 1.64}}, "structure": {"cell": {"a": 3.101, "b": 4.113, "c": 8.11}, "sites": [["Mn", "2a", 0, 0, 0], ["Mn", "4j", 0.5, 0, 0.2534], ["Co", "2c", 0.5, 0.5, 0]], "relaxed_in": "r²SCAN", "starting_structure": "a calculated one from the Alexandria database", "slab": {"atoms": 48, "thickness_A": 12.7, "surface_cell": {"a": 5.15, "b": 9.61, "gamma": 81.5}}}, "ground_state": {"method": "r²SCAN", "program": "dft", "energy_above_hull_meV_per_atom": 46, "magnetic_order": "antiferromagnetic"}, "notes_on_the_results": {"notes": ["The remaining notes are on the crystal's structure and ground state.", "The crystal's relaxation began in space group Pmmn with 8 atoms in the primitive cell, and ended within 0.03 Å of the higher symmetry of space group Immm."]}, "run_times": {"this_property": ["The learned potential PET-OMat, first guess at the structure, which DFT may not use (16 atoms): 8 s on 4 vCPUs (AMD EPYC).", "The learned potential PET-OMat, screening and relaxations of candidate slabs, 3 runs (at most 96 atoms): from 27 s (1 face) to 90 s (11 faces) on 16 vCPUs (Intel Xeon), summing to 2.6 min.", "r²SCAN relaxation in a fixed cell, 4 runs (spin-polarised, cell with vacuum): from 1.8 min (32 atoms, 49 k-points, 4 steps) to 11 min (64 atoms, 24 k-points, 5 steps) on 16 vCPUs (Intel Xeon), summing to 22 min.", "r²SCAN single point, 7 runs (spin-polarised): from 47 s (16 atoms, 968 k-points) to 8.2 min (64 atoms, 54 k-points, cell with vacuum) on 16 vCPUs (Intel Xeon), summing to 27 min.", "Together these used 14 vCPU-hours.", "These runs were for 4 cuts of its faces together."]}}